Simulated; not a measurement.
{"formula": "LiMg(SO4)F", "space_group": "P-1", "property": "refractive index and optical absorption", "method": {"name": "r²SCAN by independent particles, moved to HSE06's gap, without excitons, local fields, phonons or spin–orbit coupling", "program": "dft", "known_error": "In our tests on 54 crystals with direct gaps over 1.2 eV, it missed the refractive index measured below the gap by 3% on average, while Abbe numbers were about a quarter too high, and absorption near the edge was often only half the measured."}, "notes": ["The onsets share the error of HSE06's gap. In our tests on 19 crystals other than halides to which it gave over 6 eV, HSE06 missed the measured gap, mostly an edge of absorption, by 0.65 eV on average, and was usually too narrow.", "The remaining notes are on the crystal's structure and ground state.", "The gap in r²SCAN is typically 20 to 30% too narrow, by our tests."], "values": {"refractive_index_at_long_wavelengths": 1.53, "electronic_permittivity": 2.35, "refractive_index_at_589_nm": 1.54, "refractive_index_at_589_nm_by_polarisation": {"at 34° from b": 1.54, "perpendicular to the ab plane": 1.54, "at 26° from a": 1.55}, "birefringence_at_long_wavelengths": 0.014, "birefringence_at_589_nm": 0.015, "abbe_number": 94, "onset_of_direct_absorption_at_1_per_μm_eV": 9.37, "onset_above_band_gap_eV": 1.12, "onset_of_direct_absorption_at_10_per_μm_eV": 10.1, "direct_absorption_at_589_nm_per_μm": 0, "efficiency_of_an_ideal_solar_cell_0.5_μm_thick_by_direct_absorption_percent": 0.0}, "structure": {"cell": {"a": 5.154, "b": 5.394, "c": 7.111, "alpha": 106.81, "beta": 107.69, "gamma": 97.52}, "sites": [["Li", "2i", 0.2632, 0.6335, 0.2786], ["Mg", "1a", 0, 0, 0], ["Mg", "1b", 0, 0, 0.5], ["S", "2i", 0.3285, 0.635, 0.749], ["O", "2i", 0.114, 0.6542, 0.8489], ["O", "2i", 0.2697, 0.7658, 0.5891], ["O", "2i", 0.3215, 0.3514, 0.6455], ["O", "2i", 0.3889, 0.2435, 0.0918], ["F", "2i", 0.1088, 0.9165, 0.2555]], "relaxed_in": "r²SCAN", "starting_structure": "a calculated one from the Alexandria database"}, "ground_state": {"method": "r²SCAN", "program": "dft", "energy_above_hull_meV_per_atom": 2, "magnetic_order": "none"}, "notes_on_the_results": {"notes": ["Every transition is moved up by 1.22 eV, which makes the least direct gap 8.28 eV, as in HSE06. The band gap in HSE06 is 8.24 eV, and without phonons nothing is absorbed between the two.", "The transition across r²SCAN's least direct gap, at Γ, is forbidden or nearly so: its Kane energy 2|p|²/m is under 0.01 eV. The first transition at that point whose mean Kane energy is 1 eV or more lies 1.45 eV higher.", "Direct absorption that is under 1 per μm, but can still matter in a thick piece, begins at the least direct gap of 8.28 eV.", "Some polarisation reaches 1 per μm at 9.23 eV, and at 9.64 eV all of them do, a spread of 0.41 eV. The first polarisation lies at 16° from a and the last at 59° from c, 85° apart.", "Up to 15 eV, the mean ε₂, smoothed by 0.1 eV, has peaks of 3.8 at 11.7 eV and 2.9 at 14.1 eV."]}, "run_times": {"this_property": ["HSE06 single point with band energies (16 atoms, 36 k-points, bands at 7 k-points): 9 s on 16 vCPUs (AMD EPYC).", "r²SCAN single point with independent-particle optics (16 atoms, 112 k-points, 97 bands, k·p interpolation between the k-points): 1.8 min on 4 vCPUs (Intel Xeon).", "r²SCAN single point with independent-particle optics (16 atoms, 112 k-points, 1 k-point for the optics, 32 empty bands): 9 s on 16 vCPUs (AMD EPYC).", "Together these used 12 vCPU-minutes."]}}